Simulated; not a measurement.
{"formula": "C17H10AgF5N4O2", "space_group": "P-1", "property": "relaxed structure and formation energy", "method": {"name": "r²SCAN+rVV10", "program": "dft", "known_error": "On molecular and organic crystals with hydrogen in our tests, none with a Hubbard U, it put 14 formation energies 0.1 eV per atom below their measured enthalpies, and made volumes 5% too small, on average. Its competing phases and elements may have used any of our builds. Put on one zero, their energies agreed within 0.13 meV per atom in nine of ten, but about one magnetic run in fifty ended in another state."}, "notes": ["The hull is built from a list of measured and predicted phases of these elements, in the same method. Most of those were relaxed by a learned potential and then loosely by DFT, which in a few left the potential's cell as it was.", "In our tests the cohesive energies of 22 transition metals missed by 0.4 eV per atom on average, and a compound carries its elements' errors in proportion.", "The formation energy leaves out zero-point energy, which matters with so much hydrogen.", "An organic compound can lie far above the hull and still keep, since its bonds change only over high barriers.", "The groups are judged by their atoms' distances, and leave out bonds to metals.", "A label such as C1 counts that element's sites, in the structure's order.", "The formation energy is relative to fcc Ag, graphite, O₂ molecules, N₂ molecules, H₂ molecules and F₂ molecules.", "Our list of phases has no other structure of this formula, so none was compared.", "r²SCAN+rVV10 puts Cu's and Ag's filled d levels too high, so such a compound's gap is typically 0.6 to 1.1 eV too narrow, and can close."], "structure": {"cell": {"a": 5.419, "b": 10.325, "c": 14.999, "alpha": 73.44, "beta": 87.53, "gamma": 83.77}, "sites": [["Ag", "2i", 0.1696, 0.0417, 0.3881], ["C", "2i", 0.0252, 0.3615, 0.0094], ["C", "2i", 0.0862, 0.3774, 0.5635], ["C", "2i", 0.1164, 0.5436, 0.4143], ["C", "2i", 0.1485, 0.586, 0.9347], ["C", "2i", 0.1706, 0.446, 0.9452], ["C", "2i", 0.1985, 0.6913, 0.6297], ["C", "2i", 0.2061, 0.4204, 0.4769], ["C", "2i", 0.2249, 0.811, 0.8236], ["C", "2i", 0.2452, 0.7846, 0.1863], ["C", "2i", 0.2658, 0.8386, 0.2726], ["C", "2i", 0.3011, 0.6755, 0.8659], ["C", "2i", 0.3329, 0.884, 0.0961], ["C", "2i", 0.3813, 0.8855, 0.7575], ["C", "2i", 0.4024, 0.6062, 0.6146], ["C", "2i", 0.4236, 0.3395, 0.4525], ["C", "2i", 0.4633, 0.3718, 0.1621], ["C", "2i", 0.4715, 0.2004, 0.498], ["O", "2i", 0.08, 0.9152, 0.2852], ["O", "2i", 0.4632, 0.8029, 0.3149], ["N", "2i", 0.1585, 0.8212, 0.5805], ["N", "2i", 0.3246, 0.8751, 0.516], ["N", "2i", 0.3231, 0.298, 0.2274], ["N", "2i", 0.4028, 0.1686, 0.2685], ["H", "2i", 0.044, 0.2542, 0.0147], ["H", "2i", 0.0468, 0.8599, 0.8379], ["H", "2i", 0.0566, 0.6565, 0.6818], ["H", "2i", 0.157, 0.2856, 0.6151], ["H", "2i", 0.2029, 0.5757, 0.3463], ["H", "2i", 0.298, 0.4028, 0.9012], ["H", "2i", 0.3311, 0.9921, 0.7233], ["H", "2i", 0.3444, 0.1475, 0.5498], ["H", "2i", 0.3818, 0.4746, 0.1303], ["H", "2i", 0.4188, 0.4997, 0.6534], ["F", "2i", 0.0109, 0.7606, 0.173], ["F", "2i", 0.1768, 0.9978, 0.0734], ["F", "2i", 0.3426, 0.8285, 0.0251], ["F", "2i", 0.3918, 0.665, 0.1962], ["F", "2i", 0.4409, 0.0831, 0.8937]], "relaxed_in": "r²SCAN+rVV10", "before_relaxation": {"source": "a measured one from the Crystallography Open Database", "space_group": "P-1", "cell": {"a": 5.557, "b": 10.588, "c": 15.419, "alpha": 72.99, "beta": 84.72, "gamma": 82.06}, "sites": [["Ag", "2i", 0.1758, 0.0415, 0.3861], ["C", "2i", 0.022, 0.3661, 0.0069], ["C", "2i", 0.0906, 0.3852, 0.5652], ["C", "2i", 0.1137, 0.5359, 0.4146], ["C", "2i", 0.1457, 0.5845, 0.9346], ["C", "2i", 0.1655, 0.4487, 0.9429], ["C", "2i", 0.1939, 0.6956, 0.6268], ["C", "2i", 0.2075, 0.4202, 0.4781], ["C", "2i", 0.2186, 0.8052, 0.8244], ["C", "2i", 0.2501, 0.7882, 0.1909], ["C", "2i", 0.2676, 0.8407, 0.2742], ["C", "2i", 0.2958, 0.6743, 0.8651], ["C", "2i", 0.33, 0.8792, 0.1016], ["C", "2i", 0.3711, 0.8796, 0.7582], ["C", "2i", 0.3984, 0.6107, 0.6124], ["C", "2i", 0.4283, 0.3385, 0.4548], ["C", "2i", 0.4691, 0.3717, 0.1647], ["C", "2i", 0.4786, 0.2032, 0.5017], ["O", "2i", 0.0893, 0.9169, 0.2886], ["O", "2i", 0.4575, 0.8053, 0.3118], ["N", "2i", 0.1547, 0.8217, 0.5786], ["N", "2i", 0.3211, 0.8729, 0.5125], ["N", "2i", 0.3307, 0.2994, 0.2296], ["N", "2i", 0.4131, 0.1713, 0.2694], ["H", "2i", 0.038, 0.275, 0.0109], ["H", "2i", 0.0654, 0.8441, 0.8409], ["H", "2i", 0.0776, 0.6616, 0.673], ["H", "2i", 0.1511, 0.3083, 0.6095], ["H", "2i", 0.1916, 0.5608, 0.3564], ["H", "2i", 0.2779, 0.4127, 0.9045], ["H", "2i", 0.3193, 0.9701, 0.7318], ["H", "2i", 0.3622, 0.1643, 0.546], ["H", "2i", 0.4066, 0.46, 0.1364], ["H", "2i", 0.4187, 0.5212, 0.6474], ["F", "2i", 0.0238, 0.7628, 0.1849], ["F", "2i", 0.1887, 0.9915, 0.0816], ["F", "2i", 0.3311, 0.8298, 0.0331], ["F", "2i", 0.3893, 0.6702, 0.1999], ["F", "2i", 0.4532, 0.0925, 0.8962]]}}, "values": {"formation_energy_eV_per_atom": -0.316, "energy_above_hull_meV_per_atom": 345, "cohesive_energy_eV_per_atom": 5.11, "band_gap_eV": 1.69, "gap_is_direct": true, "least_direct_gap_eV": 1.69, "density_g_per_cm3": 2.1, "volume_Å3_per_atom": 10.25, "magnetic_order": "none", "covalent_groups_of_non_metals_per_formula_unit": {"C14H10N4": 1, "C3F5O2": 1}, "dimensions_of_bonding": 2, "is_polar": false, "nearest_neighbours_Å": {"C–H": 1.08, "C–O": 1.23, "C–N": 1.32, "C–F": 1.33, "C–C": 1.38, "Ag–N": 2.27}, "neighbours": {"Ag": "3 N (1 at 2.27, 1 at 2.30 and 1 at 2.31 Å) and 1 O at 2.38 Å [AgN₃O, with angles of 87 to 126°]", "C1, C2, C3, C5, C8 and C14": "1 H at 1.08 Å and 2 C at 1.38 to 1.40 Å (C–C–C 118 to 121°)", "C4, C7, C11 and C15": "3 C at 1.39 to 1.47 Å", "C6, C13, C16 and C17": "1 H at 1.08 to 1.09 Å, 1 N at 1.32 to 1.33 Å and 1 C at 1.39 to 1.41 Å (N–C–C 123 to 124°)", "C9": "2 F at 1.35 and 1.37 Å (107° apart) and 2 C at 1.54 and 1.56 Å", "C10": "2 O at 1.23 and 1.25 Å (131° apart) and 1 C at 1.56 Å", "C12": "3 F (1 at 1.33 and 2 at 1.34 Å) and 1 C at 1.54 Å", "O1": "1 C at 1.25 Å and 1 Ag at 2.38 Å (C–O–Ag 111°)", "O2": "1 C at 1.23 Å", "N1, N2 and N4": "1 C at 1.33 Å, 1 N at 1.33 to 1.34 Å (C–N–N 120°) and 1 Ag at 2.27 to 2.31 Å", "N3": "1 C at 1.32 Å and 1 N at 1.33 Å (C–N–N 119°)", "H1, H2, H3, H4, H5, H6, H7, H8, H9 and H10": "1 C at 1.08 to 1.09 Å", "F1, F2, F3, F4 and F5": "1 C at 1.33 to 1.37 Å"}, "shortest_distances_of_other_pairs_Å": {"Ag–Ag": 3.68}, "lowest_mixture_of_other_formulas": [{"formula": "C", "share_of_atoms": 0.41}, {"formula": "NH4(HF)3F", "space_group": "R3c", "share_of_atoms": 0.256, "formation_energy_eV_per_atom": -1.365, "structure_is_from": "the Materials Project"}, {"formula": "NH4HF2", "space_group": "Pmna", "share_of_atoms": 0.171, "formation_energy_eV_per_atom": -1.183, "structure_is_from": "the Materials Project"}, {"formula": "CO2", "space_group": "Pa-3", "share_of_atoms": 0.077, "formation_energy_eV_per_atom": -1.384, "structure_is_from": "the Materials Project"}, {"formula": "N2", "space_group": "P4_2/mnm", "share_of_atoms": 0.06, "formation_energy_eV_per_atom": -0.047, "structure_is_from": "the Materials Project"}, {"formula": "Ag", "share_of_atoms": 0.026}], "energy_above_that_mixture_meV_per_atom": 345}, "measured": ["Measured at 213 K: a = 5.557 Å, b = 10.588 Å, c = 15.419 Å, α = 72.99°, β = 84.72° and γ = 82.06° (Degtyarenko et al., New Journal of Chemistry, 2008; COD 7051943). The relaxed volume is 6.8% smaller. In the measured cell, the relaxed fractional coordinates put every atom within 0.25 Å of its measured place. One C atom's 3 nearest F in the measured crystal lie at a mean of 1.30 Å, and in the relaxed one the same atoms lie at a mean of 1.34 Å. One C atom's nearest C in the measured crystal lies at 1.50 Å, and in the relaxed one those two lie 1.54 Å apart. Either the calculation or the measurement may be at fault, since published coordinates are often much less sure than the cell."], "notes_on_the_results": {"notes": ["DFT reaches this structure both by itself and after a learned potential has taken the relaxation's first steps. No distortion of lower symmetry was looked for, except any that an order of spins or orbitals brings, so the crystal may be unstable against one.", "Its volume ends 7% smaller than in the measured structure from which it began. The calculation leaves out thermal and zero-point expansion.", "The strongest bonds, judged by their lengths, form layers, and the shortest contact between those is O–H at 2.32 Å. Between atoms other than H it is F–F at 2.83 Å.", "No moments survive from a start with parallel spins.", "The band gap is direct, at the zone-boundary point k = (0.5, 0, 0). Here k is in the reciprocal axes of the conventional cell."]}, "run_times": {"relaxation_and_ground_state": ["The learned potential PET-MAD, first guess at the structure, which DFT may not use (78 atoms): 57 s on 4 vCPUs (AMD EPYC).", "r²SCAN+rVV10 single point, 2 runs (78 atoms, 12 k-points, spin-polarised): 17 to 19 s each on 16 vCPUs (AMD EPYC).", "r²SCAN+rVV10 relaxation, 5 runs (78 atoms): from 19 s (18 k-points, 2 steps) to 59 s (12 k-points, 14 steps) on 16 vCPUs (AMD EPYC), summing to 3.2 min.", "r²SCAN+rVV10 single point with band energies, 2 runs (78 atoms, 18 k-points): 21 s (bands at 24 k-points) and 43 s (bands at 57 k-points) on 16 vCPUs (AMD EPYC).", "Together these used 82 vCPU-minutes."]}}